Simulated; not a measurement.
{"formula": "HoAl3(BO3)4", "space_group": "R32", "property": "point defect", "of": {"defect": "Si on Al's site"}, "method": {"name": "DD-RSH-CAM supercell at one k-point, with the atoms held where r²SCAN left them after a search in PBEsol, and corrected for its size", "program": "VASP 6.6.1, with our DFT code for the band gap and the permittivities, and pydefect 0.10.1 for the correction", "known_error": "Seventeen donors' levels were 0.19 eV from measured ones on average, but the six deeper than 0.1 eV were 0.4 off and the worst 1.7."}, "notes": ["Charges from +1 to −1 were calculated, in a supercell of 120 atoms whose images lie 11.0 Å apart. There, at one mean-value k-point, away from Γ, VASP relaxed eleven defect structures with PBEsol, and then, with r²SCAN, the best at each charge that the defect held. A relaxation stops, often at its first step in the second functional, once it is predicted to gain under 4 meV more in the first or 8 meV in the second, and that gain is counted. One that runs out of steps may have up to 50 meV left. The size correction (after Kumagai and Oba) uses a static permittivity of 9.7 to 11.0 by axis.", "Only the nearest neighbours are listed, so longer bonds may be left out.", "The remaining notes are on the crystal's structure and ground state.", "Ho is calculated as trivalent, with its 4f electrons held in the core, so their moment and levels are left out. Its PAW file is pslibrary's, regenerated with an added f projector that was set by agreement with VASP.", "The gap in r²SCAN is usually too narrow, but the 4f levels that are left out, above all Pr's and Tb's, can really lie inside a wide gap, and make the real one narrower still."], "caution": "Some of these results are doubtful; see the notes after them.", "values": {"host_band_gap_eV": 9.74, "stable_charges": [1, 0, -1], "transition_levels": [{"charges": "+1/0", "above_valence_band_eV": 7.9, "below_conduction_band_eV": 1.83}, {"charges": "0/-1", "above_valence_band_eV": 8.04, "below_conduction_band_eV": 1.7}]}, "structure": {"cell": {"a": 9.276, "c": 7.208}, "sites": [["Ho", "3a", 0, 0, 0], ["Al", "9d", 0.5556, 0, 0], ["B", "3b", 0, 0, 0.5], ["B", "9e", 0.4433, 0, 0.5], ["O", "9e", 0.5916, 0, 0.5], ["O", "9e", 0.8512, 0, 0.5], ["O", "18f", 0.033, 0.2164, 0.1872]], "relaxed_in": "r²SCAN", "starting_structure": "a measured one from the Crystallography Open Database"}, "ground_state": {"method": "r²SCAN", "program": "our DFT code", "energy_above_hull_meV_per_atom": 0, "magnetic_order_without_4f_moments": "none"}, "notes_on_the_results": {"notes": ["VASP then ran DD-RSH-CAM on three of the defect's structures and on the perfect cell, with the atoms held. Those are the states that were stable in r²SCAN or might become so, and the hybrid hasn't tested any other charge. The valence-band top is the perfect cell's highest level, moved by r²SCAN's step from its k-point to the true top, and the gap of 9.7 eV is DD-RSH-CAM's by our DFT code. The 4f electrons of Ho are held in the core, so any band edge, level or trapping that they would bring is left out. DD-RSH-CAM's share of exact exchange falls from 100% at short range to 32% at long range, which is the inverse of the crystal's electronic permittivity, and is half way between at 0.3 Å.", "As the Fermi level rises through the gap, the defect's charge goes from +1 to 0, then −1. (+1/0) lies 7.90 eV above the valence-band top and 1.83 eV below the conduction-band bottom. (0/−1) lies 8.04 eV above the valence-band top and 1.70 eV below the conduction-band bottom.", "Counting from the valence-band top, the study from r²SCAN's energies, in HSE06's gap of 7.5 eV, has (+1/0) at 6.31 eV; (0/−1) at 6.61 eV. That puts (+1/0) 1.22 eV and (0/−1) 0.91 eV below HSE06's conduction-band bottom.", "At a charge of +1, it has 6 O at 1.77 to 1.83 Å, where Al had 6 O at 1.86 to 1.93 Å. At a charge of 0, with one unpaired electron and 76% of the atoms' spin on one Ho and one B, it has 6 O at 1.75 to 1.86 Å, where Al had 6 O at 1.86 to 1.93 Å. At a charge of −1, it has 6 O at 1.72 to 1.88 Å, where Al had 6 O at 1.86 to 1.93 Å.", "The charge 0 is stable by only 0.07 eV, which is within this method's error, so it may not be stable at all. In the study in r²SCAN, the last electron at a charge of −1 is bound hardly more deeply, if at all, than one that traps itself in the perfect crystal, which gains 1.22 eV with its self-interaction avoided. So it may belong or pass to the host, and that charge may not be stable. In our tests on nine oxides of Zn, Cd or main-group metals, DD-RSH-CAM's gap was always wider than the measured one, by 0.7 eV on average. So this gap may be too wide, and levels may lie nearer one edge or both than is given."]}, "run_times": {"this_property": ["Our DFT code, r²SCAN DFPT permittivity and Born charges with their ground state (20 atoms, 4×4×4 k-mesh): 79 s on 16 vCPUs (Intel Xeon).", "Our DFT code, RPA@r²SCAN dielectric matrix at one q-point with its ground state (20 atoms, 4 k-points, 747 empty bands, 150 eV screening cutoff): 30 s on 16 vCPUs (Intel Xeon).", "Our DFT code, DD-RSH-CAM single point (20 atoms, 28 k-points): 35 s on 16 vCPUs (Intel Xeon).", "Our DFT code, DD-RSH-CAM's screened stand-in single point with band energies (20 atoms, 28 k-points, bands at 4 k-points): 86 s on 16 vCPUs (Intel Xeon).", "Our DFT code, r²SCAN single point (20 atoms, 4×4×4 k-mesh): 17 s on 4 vCPUs (Intel Xeon).", "Our DFT code, HSE06 single point with band energies (20 atoms, 28 k-points, bands at 4 k-points): 47 s on 16 vCPUs (Intel Xeon).", "Our DFT code, r²SCAN single point with band energies (20 atoms, 100 k-points, bands at 4 k-points): 16 s on 4 vCPUs (Intel Xeon).", "Our DFT code, r²SCAN DFPT Γ-point phonons, permittivity and Born charges with their ground state (20 atoms, 4×4×4 k-mesh): 4.5 min on 16 vCPUs (AMD EPYC).", "pydefect, finite-size charge corrections, 12 runs: 2 to 3 s each on 4 vCPUs, summing to 30 s.", "Its runs, timed or not, include those on the perfect crystal, and the semilocal search for the defect's structures."]}}